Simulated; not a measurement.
{"step": "CH3CH2CH2* → CH3CHCH2* + H*", "face": "β-Mo₂N(001)", "about": "Part of a network of reactions for the thermal atomic layer deposition of Mo2N on itself. The slab was cut from the crystal at rev-vdW-DF2's lattice (a = 4.244, c = 7.987 Å), and is 10.3 Å thick, with its lowest 67% of atoms held and Mo and N outermost. In rev-vdW-DF2 it had the lowest surface energy of 12 endings with the film's own formula, of 8 low-index faces that aren't polar, each in its smallest cell. In rev-vdW-DF2's tests of this slab with Cl, CO and an adatom, a finer k-mesh than the energies' moved an energy of adsorption by up to 0.03 eV (1.3%), a wider cell (where the site was the same) by 0.01 eV (0.4%), and more held layers by 0.01 eV (0.6%), where the percentages are of those energies' mean size. In rev-vdW-DF2 3.5% of the bulk crystal's phonon modes are imaginary, down to 125i cm⁻¹, so it may distort, though this slab didn't. By that functional's static energies this ending would take up more N wherever the film is stable, so a lone fragment here binds to a face that would probably be partly covered. Vibrations are taken on a rigid slab, so by the reduced mass the stretch of a bond to one of its N, other than H's, can be a quarter or more too low. The film is taken to be this form of the crystal, though it may grow in another, or be amorphous.", "method": "Plane-wave PAW DFT in our DFT code. rev-vdW-DF2 made the structures and vibrations, from starts that learned potentials proposed, and r²SCAN+rVV10, optB88-vdW and RPBE are single points on those structures. optB88-vdW is close kin to rev-vdW-DF2, so their agreement shows little, and RPBE has no dispersion, so it binds large fragments too weakly. A star marks what is adsorbed. Each fragment is alone in its cell on a clean face, where a film that grows is crowded and rough. Energies are electronic, with no zero-point energy unless they say so. The slab is Mo72N36, with its lowest 72 atoms held, in a cell of 1.08 nm² by 27.5 Å, with a dipole correction. Its k-mesh is 2×2 shifted for structures and 3×3 shifted for energies, which are extrapolated from a Gaussian smearing of 0.2 eV. Each energy had a search for lower electronic states. rev-vdW-DF2's also tested for a magnet, and the other methods have spin only where it found one. Wavenumbers are with the slab held still, so by the reduced mass the stretch of a bond to one of its atoms is too low, by up to about half where that atom is much the lighter. Reactants and products are each at their lowest found, and apart, from runs that aren't among those timed here. Atoms count as bonded within 1.22 times the sum of their covalent radii plus 0.1 Å, and hollows of different stacking aren't told apart.", "search": "The learned potential PET-MAD began 18 scans and 40 guesses with the bonds half made, and refined the lowest, which it also tried at 24 other places. Another learned potential climbed from 32 copies of the lowest tops. DFT tried 2 of the lowest paths, and a lower one may exist. Moves between sites and conformers are taken to be faster than the step. One calculator jumped between all these structures, which is the likely cause of any warning on its trajectory's energy.", "known_errors": ["Against 15 barriers of small molecules on Ru, Rh, Ir and NiAl, derived from measurements (three are those of functionals that match molecular beams, one of them RPBE), the mean absolute error was 0.41 eV (46% of the mean size) in rev-vdW-DF2, 0.50 (55%) in r²SCAN+rVV10, 0.35 (39%) in optB88-vdW and 0.16 (18%) in RPBE. On average rev-vdW-DF2 put the 7 from the gas 0.56 eV (77%) too low, the 5 splittings on the surface 0.29 eV (31%) too low and the 3 recombinations 0.28 eV (22%) too high. In rev-vdW-DF2, 29 differences between them of over 0.2 eV (0.87 on average) were 58% off, and 86% had the right sign. So rev-vdW-DF2 missed our pass mark (0.2 eV and 25%, with differences under 50% off and 85% right in sign). RPBE met it. Trends between faces are barely tested. No measured case had a halogen, a precursor or a large ligand, or was on Mo or a silicide.", "A random 162 steps were searched again on PET-MAD alone, about three times as hard and from another seed. In rev-vdW-DF2 its top was over 0.1 eV lower (about 14% of a typical barrier) in 24, and that much higher in 11. Only 10 of the lower ones were converged saddles that lead to the products, and those were at most 0.5 eV lower.", "As a test of the program alone, VASP made r²SCAN+rVV10 single points on the same structures for 1099 steps of smaller fragments without spin. Its barriers differed from our DFT code's by a mean 0.004 eV (0.6% of their mean size), and by at most 0.03."], "outcome": "The top is a saddle that was converged on DFT's forces, with a negative curvature along its mode. DFT relaxations from its two sides gave the structures before and after it. Those could stop at 0.05 eV/Å, so either may be a shelf and no true minimum.", "top_above_the_reactants_eV": {"rev-vdW-DF2": 0.34, "r²SCAN+rVV10": 0.45, "optB88-vdW": 0.42, "RPBE": 0.6, "range": "0.26 eV, 57% of their mean size (0.11 eV without RPBE)"}, "reaction_energy_eV": {"rev-vdW-DF2": -0.45, "r²SCAN+rVV10": -0.39, "optB88-vdW": -0.25, "RPBE": 0.21, "range": "0.66 eV, 203% of their mean size (0.20 eV without RPBE)", "signs": "differ, but only by RPBE's"}, "rates": {"about": "By transition-state theory, at kT/h over the highest in free energy of the top and the two sides, with no tunnelling, diffusion or count of equivalent paths. Where two fragments meet, a constant is per site, and is to be multiplied by both coverages. The adsorbate's atoms vibrate harmonically on a rigid slab, with imaginary modes and those under 50 cm⁻¹ raised to that, which understates the entropy of what is loosely bound.", "°C": [200, 300, 400], "forward": {"rev-vdW-DF2_zero_point_change_to_the_top_eV": -0.14, "rev-vdW-DF2_prefactor_over_the_top_at_300_°C_per_s": "3.1e+12", "log10_rate_constant_per_s": {"rev-vdW-DF2": [10.3, 10.8, 11.1], "r²SCAN+rVV10": [9.2, 9.8, 10.3], "optB88-vdW": [9.5, 10.0, 10.5], "RPBE": [7.5, 8.4, 9.1], "range": [2.8, 2.4, 2.0], "range_without_RPBE": [1.1, 1.0, 0.8]}}, "backward": {"rev-vdW-DF2_zero_point_change_to_the_top_eV": 0.11, "rev-vdW-DF2_prefactor_over_the_top_at_300_°C_per_s": "3.5e+13", "log10_rate_constant_per_s": {"rev-vdW-DF2": [4.0, 5.7, 6.9], "r²SCAN+rVV10": [3.4, 5.2, 6.5], "optB88-vdW": [5.3, 6.7, 7.8], "RPBE": [8.1, 9.1, 9.8], "range": [4.7, 3.9, 3.3], "range_without_RPBE": [1.9, 1.5, 1.3]}}}, "in_rev-vdW-DF2": {"apart": {"CH3CH2CH2*": "C to 1 Mo; H to 1 Mo", "CH3CHCH2*": "C to 2 Mo (×2); H to 1 Mo (×3); C to 1 Mo", "H*": "H to 4 Mo"}, "along_the_path": {"before": {"eV_against_the_top_on_the_structures_mesh": -0.23, "parting_C4–H6_Å": 1.18, "bonded": "C to 2 Mo; H to 1 Mo (×2); C to 1 Mo"}, "top": {"eV_against_the_top_on_the_structures_mesh": 0.0, "parting_C4–H6_Å": 1.57, "bonded": "C to 2 Mo; H to 1 Mo (×2); C to 1 Mo"}, "after": {"eV_against_the_top_on_the_structures_mesh": -0.66, "parting_C4–H6_Å": 2.99, "bonded": "C to 2 Mo; H to 1 Mo; C to 1 Mo; H to 4 Mo"}}, "at_the_top": {"bonds_to_the_slab_Å": {"C1–Mo(s)": [2.28, 2.46], "H2–Mo(s)": [2.13], "C4–Mo(s)": [2.33], "H6–Mo(s)": [1.79]}, "own_bonds_Å": {"C1–C4": 1.47, "C4–C7": 1.51}, "bader_charge_e": -0.56, "bader_charges_e": {"C1": -0.31, "C4": -0.1, "C7": 0.04}, "work_function_eV": {"clean": 4.15, "with_it": 3.75}, "d_band_centre_of_the_bonded_atoms_when_clean_eV": -0.3, "largest_move_of_a_slab_atom_Å": 0.2, "wavenumbers_cm-1": "886i 83 105 176 219 224 327 413 481 597 703 874 951 1005 1061 1097 1137 1185 1285 1354 1360 1431 1438 1666 2523 2928 2972 2983 2985 3009", "structure_Å": "C1 0.00 0.00 1.62; H2 -0.46 1.02 1.83; H3 1.05 -0.02 1.94; C4 -0.83 -1.09 2.15; H5 -1.82 -0.76 2.50; H6 -1.60 -2.02 1.14; C7 -0.18 -2.10 3.06; H8 -0.79 -3.02 3.15; H9 0.81 -2.40 2.69; H10 -0.06 -1.68 4.07; Mo(s) -0.59 -1.30 -0.16; Mo(s) -0.48 1.53 -0.24"}}, "run_times": ["a search for a fragment's poses with the learned potential PET-MAD (118 atoms): 507 s on 16 vCPUs (AMD EPYC).", "a search for a step's saddles with the learned potential PET-MAD (118 atoms): 1,889 s on 16 vCPUs (Intel Xeon).", "rev-vdW-DF2 search for a saddle and its ends in our DFT code, with the learned potential PET-MAD choosing the steps (118 atoms): 1,589 s on 16 vCPUs (Intel Xeon).", "rev-vdW-DF2 relaxation of a slab in our DFT code (108 atoms): 56 s on 16 vCPUs (AMD EPYC).", "rev-vdW-DF2 single point on a slab in our DFT code, with a search for lower electronic states, 3 runs (108 to 118 atoms): 31 to 1,487 s each on 16 vCPUs (AMD EPYC, Intel Xeon).", "r²SCAN+rVV10 single point on a slab in our DFT code, with a search for lower electronic states, 2 runs (108 to 118 atoms): 207 to 227 s each on 16 vCPUs (AMD EPYC).", "optB88-vdW single point on a slab in our DFT code, with a search for lower electronic states, 2 runs (108 to 118 atoms): 84 to 95 s each on 16 vCPUs (AMD EPYC, Intel Xeon).", "RPBE single point on a slab in our DFT code, with a search for lower electronic states, 2 runs (108 to 118 atoms): 98 to 122 s each on 16 vCPUs (AMD EPYC, Intel Xeon).", "searches for saddles and their ends with a learned potential, and not DFT (118 atoms): 16 s on one shared H100.", "rev-vdW-DF2 force constants of an adsorbate by finite differences in our DFT code, 2 runs (118 atoms): 550 to 724 s each on 16 vCPUs (AMD EPYC)."]}